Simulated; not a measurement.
{"step": "Al(Me-amd)(CH3)2* → Al(CH3)2* + Me-amd*", "abbreviations": {"Me-amd": "N,N'-dimethylacetamidinate, C4H9N2"}, "face": "η₂-CuAl(001)", "about": "Part of a network of reactions for the thermal atomic layer deposition of CuAl on itself. The slab was cut from the crystal at rev-vdW-DF2's lattice (a = 12.064, b = 4.085, c = 6.914 Å), and is 11.3 Å thick, with its lowest 70% of atoms held and Al and Cu outermost. That cell is monoclinic, with β = 124.9°. In rev-vdW-DF2 it had the lowest surface energy of 43 endings of 6 low-index faces that aren't polar, each in its smallest cell, at chemical potentials midway between those of the film's equilibria with its two neighbouring solids. In rev-vdW-DF2's tests of this slab with Cl, CO and an adatom, a finer k-mesh than the energies' moved an energy of adsorption by up to 0.02 eV (1.6%), a wider cell (where the site was the same) by 0.01 eV (1.1%), and more held layers by 0.05 eV (3.6%), where the percentages are of those energies' mean size. The film is taken to be this form of the crystal, though it may grow in another, or be amorphous.", "method": "Plane-wave PAW DFT in our DFT code. rev-vdW-DF2 made the structures and vibrations, from starts that learned potentials proposed, and r²SCAN+rVV10, optB88-vdW and RPBE are single points on those structures. optB88-vdW is close kin to rev-vdW-DF2, so their agreement shows little, and RPBE has no dispersion, so it binds large fragments too weakly. A star marks what is adsorbed. Each fragment is alone in its cell on a clean face, where a film that grows is crowded and rough. Energies are electronic, with no zero-point energy unless they say so. The slab is Al60Cu55, with its lowest 80 atoms held, in a cell of 1.23 nm² by 30 Å, with a dipole correction. Its k-mesh is 2×2 shifted for structures and 3×3 shifted for energies, which are extrapolated from a Gaussian smearing of 0.2 eV. Each energy had a search for lower electronic states. rev-vdW-DF2's also tested for a magnet, and the other methods have spin only where it found one. Wavenumbers are with the slab held still, so by the reduced mass the stretch of a bond to one of its atoms is too low, by up to about half where that atom is much the lighter. Reactants and products are each at their lowest found, and apart, from runs that aren't among those timed here. Free molecules and solids were relaxed in rev-vdW-DF2 too, in cells and meshes of their own, and each method has one cutoff for them and the slab. Atoms count as bonded within 1.22 times the sum of their covalent radii plus 0.1 Å, and hollows of different stacking aren't told apart.", "search": "The learned potential PET-MAD began 32 scans, and refined the lowest, which it also tried at 24 other places. Another learned potential climbed from 32 copies of the lowest tops. DFT tried 4 of the lowest paths, and a lower one may exist. Moves between sites and conformers are taken to be faster than the step. One calculator jumped between all these structures, which is the likely cause of any warning on its trajectory's energy.", "known_errors": ["Against 15 barriers of small molecules on Ru, Rh, Ir and NiAl, derived from measurements (three are those of functionals that match molecular beams, one of them RPBE), the mean absolute error was 0.41 eV (46% of the mean size) in rev-vdW-DF2, 0.50 (55%) in r²SCAN+rVV10, 0.35 (39%) in optB88-vdW and 0.16 (18%) in RPBE. On average rev-vdW-DF2 put the 7 from the gas 0.56 eV (77%) too low, the 5 splittings on the surface 0.29 eV (31%) too low and the 3 recombinations 0.28 eV (22%) too high. In rev-vdW-DF2, 29 differences between them of over 0.2 eV (0.87 on average) were 58% off, and 86% had the right sign. So rev-vdW-DF2 missed our pass mark (0.2 eV and 25%, with differences under 50% off and 85% right in sign). RPBE met it. Trends between faces are barely tested. No measured case had a halogen, a precursor or a large ligand, or was on Mo or a silicide.", "In all 26 whole reactions that were checked against tabulated enthalpies (of metal halides, carbonyls and RuO₄), all four methods put the way from the gaseous precursor to the film too far uphill, by a mean 1.6 to 1.9 eV a molecule (47% to 57% of the mean size). Their spread doesn't show this error, and how it's shared among the steps is unknown.", "A random 162 steps were searched again on PET-MAD alone, about three times as hard and from another seed. In rev-vdW-DF2 its top was over 0.1 eV lower (about 14% of a typical barrier) in 24, and that much higher in 11. Only 10 of the lower ones were converged saddles that lead to the products, and those were at most 0.5 eV lower.", "As a test of the program alone, VASP made r²SCAN+rVV10 single points on the same structures for 1099 steps of smaller fragments without spin. Its barriers differed from our DFT code's by a mean 0.004 eV (0.6% of their mean size), and by at most 0.03."], "outcome": "In DFT a rough band between a minimum of the reactants and one of the products showed no saddle above both, so the top is the highest minimum on it.", "top_above_the_reactants_eV": {"rev-vdW-DF2": 0.32, "r²SCAN+rVV10": 0.2, "optB88-vdW": 0.42, "RPBE": 0.04, "range": "0.38 eV, 155% of their mean size (0.22 eV without RPBE)"}, "top_above_the_free_molecule_eV": {"rev-vdW-DF2": -1.59, "r²SCAN+rVV10": -1.79, "optB88-vdW": -1.7, "RPBE": -0.05, "range": "1.74 eV, 136% of their mean size (0.20 eV without RPBE)", "signs": "agree"}, "reaction_energy_eV": {"rev-vdW-DF2": -0.09, "r²SCAN+rVV10": -0.17, "optB88-vdW": 0.04, "RPBE": -0.46, "range": "0.50 eV, 263% of their mean size (0.21 eV without RPBE)", "signs": "differ"}, "rates": {"about": "By transition-state theory, at kT/h over the highest in free energy of the top and the two sides, with no tunnelling, diffusion or count of equivalent paths. Where two fragments meet, a constant is per site, and is to be multiplied by both coverages. The adsorbate's atoms vibrate harmonically on a rigid slab, with imaginary modes and those under 50 cm⁻¹ raised to that, which understates the entropy of what is loosely bound.", "°C": [200, 300, 400], "forward": {"rev-vdW-DF2_zero_point_change_to_the_top_eV": 0.01, "rev-vdW-DF2_prefactor_over_the_top_at_300_°C_per_s": "1.8e+14", "log10_rate_constant_per_s": {"rev-vdW-DF2": [10.6, 11.4, 11.9], "r²SCAN+rVV10": [11.9, 12.4, 12.8], "optB88-vdW": [9.5, 10.4, 11.1], "RPBE": [13.0, 13.1, 13.1], "range": [3.5, 2.7, 2.0], "range_without_RPBE": [2.4, 2.0, 1.7]}}, "backward": {"rev-vdW-DF2_zero_point_change_to_the_top_eV": 0.0, "rev-vdW-DF2_prefactor_over_the_top_at_300_°C_per_s": "1.1e+13", "log10_rate_constant_per_s": {"rev-vdW-DF2": [8.6, 9.5, 10.1], "r²SCAN+rVV10": [9.0, 9.8, 10.3], "optB88-vdW": [8.9, 9.7, 10.3], "RPBE": [7.0, 7.9, 8.5], "range": [2.0, 1.9, 1.8], "range_without_RPBE": [0.4, 0.3, 0.2]}}, "from_the_gas": {"about": "Of an ideal gas that is trapped at every collision, and then either leaves or takes this step, on 15 sites a nm².", "collisions_per_site_and_s_at_10_Pa": [6800.0, 6200.0, 5700.0], "log10_chance_per_collision": {"rev-vdW-DF2": [0.0, 0.0, 0.0], "r²SCAN+rVV10": [0.0, 0.0, 0.0], "optB88-vdW": [0.0, 0.0, 0.0], "RPBE": [-7.8, -7.8, -7.8], "range": [7.8, 7.8, 7.8], "range_without_RPBE": [0.0, 0.0, 0.0]}}}, "in_rev-vdW-DF2": {"apart": {"Al(Me-amd)(CH3)2*": "N to 1 Al (×2); C to 1 Al", "Al(CH3)2*": "Al to 3 Al and 2 Cu; C to 1 Al", "Me-amd*": "N to 1 Al (×2)"}, "along_the_path": {"before": {"eV_against_the_top_on_the_structures_mesh": -0.08, "parting_Al1–N14_Å": 2.17, "bonded": "Al to 2 Al and 1 Cu; C to 1 Al; N to 1 Al (×2)"}, "top": {"eV_against_the_top_on_the_structures_mesh": 0.0, "parting_Al1–N14_Å": 3.5, "bonded": "Al to 2 Al and 1 Cu; C to 1 Al; N to 1 Al (×2)"}, "after": {"eV_against_the_top_on_the_structures_mesh": 0.0, "parting_Al1–N14_Å": 3.5, "bonded": "Al to 2 Al and 1 Cu; C to 1 Al; N to 1 Al (×2)"}}, "at_the_top": {"bonds_to_the_slab_Å": {"Al1–Cu(s)": [2.32], "Al1–Al(s)": [2.64, 2.95], "C2–Al(s)": [2.29], "N14–Al(s)": [1.96], "N20–Al(s)": [1.96]}, "own_bonds_Å": {"Al1–C2": 2.12, "Al1–C6": 1.97, "C10–N14": 1.47, "N14–C15": 1.34, "C15–C16": 1.51, "C15–N20": 1.34, "N20–C21": 1.47}, "bader_charge_e": -0.69, "bader_charges_e": {"Al1": 1.84, "C2": -0.87, "C6": -0.7, "C10": 0.3, "N14": -1.36, "C15": 1.01, "C16": 0.01, "N20": -1.34, "C21": 0.3}, "work_function_eV": {"clean": 4.09, "with_it": 3.11}, "d_band_centre_of_the_bonded_atoms_when_clean_eV": -3.45, "largest_move_of_a_slab_atom_Å": 0.44, "wavenumbers_cm-1": "34 52 71 82 95 103 108 116 127 157 165 194 212 228 235 241 254 268 281 318 370 434 458 516 528 567 586 610 627 629 677 825 962 1003 1020 1075 1085 1101 1119 1142 1163 1194 1345 1363 1370 1372 1380 1394 1403 1408 1411 1433 1434 1442 1448 1468 1500 2891 2896 2902 2920 2940 2945 2949 2958 2979 2981 2988 2999 3014 3033 3067", "structure_Å": "Al1 0.00 0.00 2.07; C2 1.96 0.74 2.38; H3 2.46 -0.10 2.88; H4 2.77 1.32 1.90; H5 1.58 1.44 3.15; C6 -0.60 -0.44 3.90; H7 0.11 -1.13 4.40; H8 -0.66 0.47 4.52; H9 -1.59 -0.92 3.89; C10 -2.56 3.07 2.92; H11 -3.05 4.04 3.13; H12 -2.35 2.55 3.87; H13 -3.29 2.47 2.36; N14 -1.35 3.23 2.09; C15 -0.26 3.74 2.68; C16 -0.36 4.19 4.12; H17 0.35 5.00 4.33; H18 -0.14 3.37 4.82; H19 -1.37 4.56 4.35; N20 0.93 3.85 2.06; C21 2.09 4.20 2.89; H22 2.12 3.61 3.83; H23 3.00 3.97 2.33; H24 2.13 5.27 3.14; Al(s) 0.20 -1.96 -0.12; Cu(s) -0.84 0.28 -0.07; Al(s) 1.70 0.52 0.12; Al(s) -1.69 2.64 0.26; Al(s) 1.35 4.10 0.16"}}, "notes": ["Another path has a saddle in rev-vdW-DF2, at +0.79 eV from this top.", "No barrier was sought between the gas and its adsorbed state."], "run_times": ["a search for a fragment's poses with the learned potential PET-MAD (139 atoms): 1,678 s on 16 vCPUs (Intel Xeon).", "a search for a step's saddles with the learned potential PET-MAD (139 atoms): 2,333 s on 16 vCPUs (Intel Xeon).", "rev-vdW-DF2 search for a saddle and its ends in our DFT code, with the learned potential PET-MAD choosing the steps, 2 runs (139 atoms): 530 to 6,583 s each on 16 vCPUs (AMD EPYC, Intel Xeon).", "rev-vdW-DF2 relaxation of a slab in our DFT code (115 atoms): 109 s on 16 vCPUs (Intel Xeon).", "rev-vdW-DF2 single point on a slab in our DFT code, with a search for lower electronic states, 3 runs (115 to 139 atoms): 36 to 663 s each on 16 vCPUs (AMD EPYC).", "r²SCAN+rVV10 single point on a slab in our DFT code, with a search for lower electronic states, 2 runs (115 to 139 atoms): 207 to 228 s each on 16 vCPUs (AMD EPYC).", "optB88-vdW single point on a slab in our DFT code, with a search for lower electronic states, 2 runs (115 to 139 atoms): 72 to 135 s each on 16 vCPUs (AMD EPYC, Intel Xeon).", "RPBE single point on a slab in our DFT code, with a search for lower electronic states, 2 runs (115 to 139 atoms): 67 to 85 s each on 16 vCPUs (AMD EPYC).", "searches for saddles and their ends with a learned potential, and not DFT (139 atoms): 28 s on one shared H100.", "rev-vdW-DF2 force constants of an adsorbate by finite differences in our DFT code, 4 runs (139 atoms): 878 to 1,865 s each on 16 vCPUs (AMD EPYC, Intel Xeon)."]}